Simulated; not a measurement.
{"formula": "Fr2VSe3", "space_group": "Cmcm", "property": "electric field gradients and quadrupole couplings", "method": {"name": "r²SCAN+rVV10", "program": "dft", "known_error": "In our tests on 74 crystals, none a known magnet or with a U, 83 quadrupole couplings lay typically 10% from the measured ones, but small ones can be far off, and in four salts with nearly degenerate d orbitals Fe's Mössbauer splittings were mostly 1.6 to 3 times too large."}, "notes": ["The gradients are for atoms at rest. Vzz is the tensor's principal value of largest size. A coupling is the size of eQVzz/h, for the isotope's tabulated quadrupole moment Q (Stone, IAEA, INDC(NDS)-0833, 2021). A site's number counts its element's sites in the structure's order.", "We haven't compared a gradient at Fr with measurement, so the known error doesn't cover it.", "The gradients are those of the magnetic state, whose order, uneven filling of the orbitals or slight distortion can give a site a gradient or an asymmetry that the structure's symmetry forbids. Where it makes a site's atoms differ, the largest is given. An NQR line leaves out the hyperfine field of that order, which would split it.", "The values leave out spin–orbit coupling.", "The remaining notes are on the crystal's structure and ground state.", "Nearly all the compounds of Fr from which the hull is built are copies of like elements' compounds, so a missing competing phase is likelier than usual.", "Without a U, the gap in r²SCAN+rVV10 of a compound with moments on an open d shell can be several times too narrow.", "r²SCAN+rVV10 can choose the wrong magnetic order, or give one to a crystal that really has none."], "caution": "Some of these results are doubtful; see the notes after them.", "structure": {"cell": {"a": 12.9, "b": 9.521, "c": 6.811}, "sites": [["Fr", "8g", 0.1565, 0.1639, 0.25], ["V", "4c", 0, 0.5837, 0.25], ["Se", "4c", 0, 0.8256, 0.25], ["Se", "8e", 0.3749, 0, 0]], "relaxed_in": "r²SCAN+rVV10", "starting_structure": "a guess, made by putting other elements into another crystal's structure, with its cell estimated from like compounds, by learned potentials and a fit to DFT's volumes"}, "values": {"sites": {"Fr": {"Vzz_1e21_V_per_m2": -14.0, "asymmetry": 0.76}, "V": {"Vzz_1e21_V_per_m2": 8.22, "asymmetry": 0.01, "Vzz_axis": "along b (towards a neighbouring Se)", "isotope": "51V", "quadrupole_coupling_size_MHz": 10.3, "highest_NQR_line_MHz": 2.22}, "Se1": {"Vzz_1e21_V_per_m2": 0.55, "asymmetry": 0.54}, "Se2": {"Vzz_1e21_V_per_m2": 6.38, "asymmetry": 0.87}}}, "ground_state": {"method": "r²SCAN+rVV10", "program": "dft", "energy_above_hull_meV_per_atom": 20, "magnetic_order": "ferromagnetic", "kind_of_order_is_decided_in_this_method": false}, "notes_on_the_results": {"notes": ["By Löwdin's projections, V's d orbitals hold 3.69 electrons, and dxy + dx²−y² − (dxz + dyz)/2 − dz² is +0.46, with z along the axis of Vzz. These counts move charge from anions to cations, so they compare only between sites with like neighbours, and to about 0.03 electron. A positive imbalance makes Vzz more positive, but uneven p orbitals, which aren't counted, often outweigh it.", "Where the asymmetry is near 1, Vzz's sign and axis say little.", "The remaining notes are on the crystal's structure and ground state.", "The magnetic order is undecided, since the lowest states are too close to rank with confidence.", "The gap depends on the order: in r²SCAN+rVV10 and on the same k-points, another state, with opposed spins and no net moment, has a gap that is 0.06 eV wider."]}, "run_times": {"this_property": ["r²SCAN+rVV10 single point with electric field gradients (12 atoms, 96 k-points, spin-polarised): 45 s on 16 vCPUs (Intel Xeon).", "r²SCAN+rVV10 single point (12 atoms, 96 k-points, spin-polarised): 72 s on 16 vCPUs (Intel Xeon).", "Together these used 31 vCPU-minutes."]}}